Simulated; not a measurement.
{"formula": "KLaTeSe", "space_group": "R3m", "property": "effective masses", "method": {"name": "r²SCAN+rVV10 without spin–orbit coupling or phonons, as the bare bands' conductivity masses, averaged over each edge's carriers at 300 K", "program": "The DFT code and BoltzTraP2 26.3.1", "known_error": "In our tests against HSE06 with spin–orbit coupling, r²SCAN's mean masses were 8% off for the electrons of 12 semiconductors and 13% off for the holes of nine, which were mostly too light."}, "notes": ["A carrier's mass is the harmonic mean over directions.", "The distance to the next band is the least at one k-point, among the states within 0.1 eV of the edge.", "Spin–orbit coupling on its heavy atoms can change the masses markedly.", "Spin–orbit coupling splits a degenerate valence top, and can make the holes' density-of-states mass lighter.", "Coordinates of k are in the reciprocal axes of the conventional cell.", "The remaining notes are on the crystal's structure and ground state.", "The gap in r²SCAN+rVV10 is typically 20 to 30% too narrow, by our tests.", "With spin–orbit coupling a gap in r²SCAN+rVV10 is usually too narrow, so it needn't be nearer the real one than the gap without."], "structure": {"cell": {"a": 4.542, "c": 23.478}, "sites": [["K", "3a", 0, 0, 0], ["La", "3a", 0, 0, 0.4899], ["Te", "3a", 0, 0, 0.2363], ["Se", "3a", 0, 0, 0.7576]], "relaxed_in": "r²SCAN+rVV10", "starting_structure": "a calculated one from the Alexandria database"}, "values": {"electron_mass_mₑ": 0.63, "electron_masses_by_direction_mₑ": {"in the ab plane": 0.6, "along c": 0.7}, "electron_density_of_states_mass_mₑ": 1.6, "effective_density_of_conduction_states_at_300_K_per_cm3": 5e+19, "conduction_bottom_at": "zone-boundary point k = (0, 0.5, 1)", "distance_to_the_next_conduction_band_eV": 0.94, "hole_mass_mₑ": 0.97, "hole_masses_by_direction_mₑ": {"in the ab plane": 0.72, "along c": 3.4}, "hole_density_of_states_mass_mₑ": 1.8, "effective_density_of_valence_states_at_300_K_per_cm3": 5.9e+19, "valence_top_at": "Γ", "distance_to_the_next_valence_band_eV": 0.0}, "ground_state": {"method": "r²SCAN+rVV10", "program": "dft", "energy_above_hull_meV_per_atom": 11, "magnetic_order": "none"}, "notes_on_the_results": {"notes": ["Two bands meet at the valence top, to within 5 meV."]}, "run_times": {"this_property": ["r²SCAN+rVV10 single point with band energies, 4 runs (4 atoms, 64 k-points): from 9 s (bands at 50 k-points) to 23 s (bands at 250 k-points) on 4 vCPUs (Intel Xeon), summing to 65 s.", "r²SCAN+rVV10 single point with band energies, 2 runs (4 atoms, 64 k-points, bands at 320 k-points): 18 to 20 s each on 16 vCPUs (Intel Xeon).", "BoltzTraP2, band interpolation and Boltzmann transport (4 atoms, 4 bands, 528 irreducible k-points): 22 s on 4 vCPUs (AMD EPYC).", "Together these used 16 vCPU-minutes."]}}